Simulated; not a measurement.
{"formula": "SrLaVO4", "space_group": "I4mm", "property": "infrared spectrum", "method": {"name": "r²SCAN+U (U = 1 eV on V), from the harmonic vibrations at Γ and the Born charges, with those charges from Berry phases, and with the electronic permittivity in HSE06", "program": "dft", "known_error": "In our tests of r²SCAN on 200 measured infrared and Raman lines of 41 crystals, half of the frequencies were within 1.6% and nine in ten within 7%, soft ones worst, but no intensity was compared with a measurement; none of those tests was on a magnet."}, "notes": ["In our tests HSE06's electronic permittivity was 5% below the measured one in MnO, and 7 to 25% below PBEsol+U's in four oxides.", "By symmetry, the optical modes are B1, seen in Raman spectra alone; and 5A1 + 6E, seen in both Raman and infrared spectra.", "Only a few kinds of bond are examined in naming a mode's motion, so it may also stretch others.", "The magnetic order has less symmetry than the atoms, and the modes are averaged over its domains, so any splitting that it causes is left out.", "The lines are at their harmonic, transverse frequencies. Stability away from Γ wasn't calculated. Intensities are areas, averaged over directions and for a mole of the formula as it's written. A relative one has the largest as 100, and is null where symmetry forbids the line. Brackets give the direction of the field that is absorbed. Only the main shares of the kinetic energy are given.", "The remaining notes are on the crystal's structure and ground state.", "In our tests on oxides, the gap in r²SCAN with a U missed measured ones by 0.5 eV on average, and was about as often too wide as too narrow.", "r²SCAN+U can choose the wrong magnetic order, or give one to a crystal that really has none."], "caution": "Some of these results are doubtful; see the notes after them.", "values": {"infrared_active_lines": 11, "strongest_line_cm-1": 323, "its_intensity_km_per_mol": 1962, "total_intensity_km_per_mol": 6838, "highest_polar_longitudinal_frequency_cm-1": 751, "lines": [{"frequency_cm-1": 88, "symmetry": "E (⊥ c)", "relative_intensity": 10, "raman_active": true, "kinetic_energy": "La 53%, Sr 33%"}, {"frequency_cm-1": 140, "symmetry": "E (⊥ c)", "relative_intensity": 47, "raman_active": true, "kinetic_energy": "O 42%, Sr 41%, V 16%"}, {"frequency_cm-1": 211, "symmetry": "A1 (∥ c)", "relative_intensity": 13, "raman_active": true, "kinetic_energy": "Sr 48%, V 30%, O 22%"}, {"frequency_cm-1": 228, "symmetry": "A1 (∥ c)", "relative_intensity": 4, "raman_active": true, "kinetic_energy": "La 57%, Sr 26%"}, {"frequency_cm-1": 234, "symmetry": "E (⊥ c)", "relative_intensity": 0, "raman_active": true, "kinetic_energy": "O 99%"}, {"frequency_cm-1": 236, "symmetry": "E (⊥ c)", "relative_intensity": 1, "raman_active": true, "kinetic_energy": "O 84%"}, {"frequency_cm-1": 307, "symmetry": "B1", "relative_intensity": null, "raman_active": true, "kinetic_energy": "O 100%"}, {"frequency_cm-1": 323, "symmetry": "E (⊥ c)", "relative_intensity": 100, "raman_active": true, "kinetic_energy": "O 55%, V 45%"}, {"frequency_cm-1": 349, "symmetry": "A1 (∥ c)", "relative_intensity": 74, "raman_active": true, "kinetic_energy": "O 57%, V 42%", "motion": "stretches V–O"}, {"frequency_cm-1": 480, "symmetry": "A1 (∥ c)", "relative_intensity": 9, "raman_active": true, "kinetic_energy": "O 98%"}, {"frequency_cm-1": 491, "symmetry": "A1 (∥ c)", "relative_intensity": 2, "raman_active": true, "kinetic_energy": "O 97%", "motion": "stretches V–O"}, {"frequency_cm-1": 632, "symmetry": "E (⊥ c)", "relative_intensity": 88, "raman_active": true, "kinetic_energy": "O 90%", "motion": "stretches V–O"}]}, "structure": {"cell": {"a": 3.867, "c": 12.682}, "sites": [["Sr", "2a", 0, 0, 0], ["La", "2a", 0, 0, 0.2878], ["V", "2a", 0, 0, 0.6411], ["O", "2a", 0, 0, 0.47], ["O", "2a", 0, 0, 0.8088], ["O", "4b", 0, 0.5, 0.147]], "relaxed_in": "r²SCAN+U (U = 1 eV on V)", "starting_structure": "a calculated one from the Materials Project"}, "ground_state": {"method": "r²SCAN+U", "program": "dft", "energy_above_hull_meV_per_atom": 0, "magnetic_order": "antiferromagnetic"}, "notes_on_the_results": {"notes": ["The second strongest line, at 632 cm⁻¹, is 88% as strong as the strongest, so a small error could make them change places.", "The Born charges, as means over directions and each element's atoms, are 2.53 for Sr, 4.08 for La, 3.72 for V and −2.58 for O. A line's dipole needn't follow from the mean Born charges, since their principal values run from 2.50 to 4.33 for V and from −4.08 to −1.70 for O."]}, "run_times": {"this_property": ["r²SCAN+U finite-difference Γ-point phonons with their ground state (14 atoms, 200 k-points, spin-polarised): 28 min on 16 vCPUs (Intel Xeon).", "r²SCAN+U single point with Berry-phase polarisation, 19 runs (14 atoms, 7×7×7 k-mesh, spin-polarised): 12 s to 2.8 min each on 16 vCPUs, summing to 16 min.", "HSE06 single point (14 atoms, 48 k-points, spin-polarised): 2.4 min on 16 vCPUs (Intel Xeon).", "HSE06 DFPT permittivity and Born charges with their ground state (14 atoms, 48 k-points, further k-points of its own for the field's response, spin-polarised): 4.6 min on 32 vCPUs (Intel Xeon).", "Together these used 15 vCPU-hours."]}}